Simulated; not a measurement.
{"formula": "Ca2LaCu6", "space_group": "P6/mmm", "property": "Bader charges", "method": {"name": "r²SCAN, with Bader's analysis of the density", "program": "our DFT code", "known_error": "In our tests on over 100 crystals, our DFT code's and VASP's mean charges of an element differed by 0.01 e in the median, and by about 0.3 e at most, in perchlorates, where our DFT code's match a calculation with all the electrons."}, "notes": ["A Bader charge is not an oxidation state: in a salt it's usually smaller, and in an alloy it also counts how the atoms share the space.", "Our own script averages the atoms' charges, and gives any maximum of the density on a bond between two like atoms of a non-metal or metalloid to those atoms.", "Electrons between the atoms, as in an electride, count as an atom's unless the density has a maximum there."], "structure": {"cell": {"a": 7.253, "c": 3.936}, "sites": [["Ca", "2c", "1/3", "2/3", 0], ["La", "1a", 0, 0, 0], ["Cu", "6k", 0.3343, 0, 0.5]], "relaxed_in": "r²SCAN", "starting_structure": "a calculated one from the Alexandria database"}, "values": {"mean_charges_e": {"Ca": 1.39, "La": 1.45, "Cu": -0.7}, "mean_basin_volumes_Å3": {"Ca": 14.3, "La": 22.6, "Cu": 21.3}}, "ground_state": {"method": "r²SCAN", "program": "our DFT code", "energy_above_hull_meV_per_atom": 30, "magnetic_order": "none"}, "run_times": {"this_property": ["Our DFT code, r²SCAN single point with Bader charges (9 atoms, 637 k-points): 26 s on 4 vCPUs (AMD EPYC)."]}}